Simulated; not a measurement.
{"series": "Ions by the loss of NMe3 from AlHₙ(NMe3), in the gas", "what_changes": "the number of H ligands, n", "about": "These values are gathered from the members' own records, and the series may have further members that aren't given here. A pair of members is compared in the methods that have both. The methods disagree on it if two put it in opposite orders, each by more than any stated margin, and it's otherwise too close to tell if one is within that margin. Signs are counted likewise. A percentage is null where the mean size is within the margin. Agreement between methods doesn't show that they're right.", "quantities": [{"quantity": "the threshold at 0 K of dissociative ionisation, in eV", "methods_and_checks": ["A threshold is the least energy that an electron has to bring for the parts at rest, with no barrier or resonance calculated, and a negative one means that the step gives out energy. Single points in PySCF, in a triple-zeta basis with diffuse functions (quadruple zeta for CCSD(T)), on ωB97X-D3(BJ) structures, with a shared spin–orbit shift and, unless the value is vertical, zero-point energy. A member may never have been made. Each ion has the lowest form that any start reached. Other isomers weren't searched for, and may lie lower. The check that follows covers only the members that are marked as within it. On 16 measured thresholds of dissociative ionisation (of halomethanes, three hydrides and three carbonyls), ωB97M-V is off by a mean of 0.25 eV (2.1%), which passes the limit of 3% that was set beforehand, as do its trends."], "members": [{"member": "e⁻ + Al(NMe3) → Al⁺ + NMe3 + 2 e⁻", "note": "ωB97M-V is 0.40 eV from CCSD(T) for this value, so the main value is unsure.", "ωB97M-V": 6.22, "PBE0-D3(BJ)": 6.8, "r²SCAN-D4": 6.86, "B2GP-PLYP-D3(BJ)": 6.53, "CCSD(T)": 6.63}, {"member": "e⁻ + AlH(NMe3) → AlH⁺ + NMe3 + 2 e⁻", "ωB97M-V": 8.87, "PBE0-D3(BJ)": 8.88, "r²SCAN-D4": 8.8, "B2GP-PLYP-D3(BJ)": 8.83, "CCSD(T)": 9.04}, {"member": "e⁻ + AlH2(NMe3) → AlH2⁺ + NMe3 + 2 e⁻", "ωB97M-V": 8.1, "PBE0-D3(BJ)": 8.41, "r²SCAN-D4": 8.51, "B2GP-PLYP-D3(BJ)": 8.25, "CCSD(T)": 8.35}, {"member": "e⁻ + AlH3(NMe3) → AlH3⁺ + NMe3 + 2 e⁻", "ωB97M-V": 11.74, "PBE0-D3(BJ)": 11.59, "r²SCAN-D4": 11.57, "B2GP-PLYP-D3(BJ)": 11.7, "CCSD(T)": 11.87}], "agreement": {"margin": 0.05, "all methods": {"on_each_member's_sign": {"agree": 4, "disagree": 0}, "on_each_pair's_order": {"agree": 6, "disagree": 0}}, "PBE0-D3(BJ) against ωB97M-V": {"on_each_member's_sign": {"agree": 4, "disagree": 0}, "on_each_pair's_order": {"agree": 6, "disagree": 0}, "mean_difference": 0.188, "mean_absolute_difference_as_percent_of_the_mean_size": 3.0, "mean_absolute_difference_in_changes_between_members_as_percent_of_their_mean_size": 14.4}, "r²SCAN-D4 against ωB97M-V": {"on_each_member's_sign": {"agree": 4, "disagree": 0}, "on_each_pair's_order": {"agree": 6, "disagree": 0}, "mean_difference": 0.203, "mean_absolute_difference_as_percent_of_the_mean_size": 3.7, "mean_absolute_difference_in_changes_between_members_as_percent_of_their_mean_size": 16.8}, "B2GP-PLYP-D3(BJ) against ωB97M-V": {"on_each_member's_sign": {"agree": 4, "disagree": 0}, "on_each_pair's_order": {"agree": 6, "disagree": 0}, "mean_difference": 0.095, "mean_absolute_difference_as_percent_of_the_mean_size": 1.5, "mean_absolute_difference_in_changes_between_members_as_percent_of_their_mean_size": 7.2}, "CCSD(T) against ωB97M-V": {"on_each_member's_sign": {"agree": 4, "disagree": 0}, "on_each_pair's_order": {"agree": 6, "disagree": 0}, "mean_difference": 0.24, "mean_absolute_difference_as_percent_of_the_mean_size": 2.7, "mean_absolute_difference_in_changes_between_members_as_percent_of_their_mean_size": 5.3}}}, {"quantity": "the threshold at 0 K of dissociative attachment, with the electron on what remains, in eV", "methods_and_checks": ["A threshold is the least energy that an electron has to bring for the parts at rest, with no barrier or resonance calculated, and a negative one means that the step gives out energy. Single points in PySCF, in a triple-zeta basis with diffuse functions (quadruple zeta for CCSD(T)), on ωB97X-D3(BJ) structures, with a shared spin–orbit shift and, unless the value is vertical, zero-point energy. A member may never have been made. Each ion has the lowest form that any start reached. Other isomers weren't searched for, and may lie lower. Thresholds of attachment aren't checked against measurements."], "members": [{"member": "e⁻ + Al(NMe3) → Al⁻ + NMe3", "ωB97M-V": 0.24, "PBE0-D3(BJ)": 0.21, "r²SCAN-D4": 0.11, "B2GP-PLYP-D3(BJ)": 0.34, "CCSD(T)": 0.23}, {"member": "e⁻ + AlH(NMe3) → AlH⁻ + NMe3", "ωB97M-V": 0.62, "PBE0-D3(BJ)": 0.43, "r²SCAN-D4": 0.36, "B2GP-PLYP-D3(BJ)": 0.61, "CCSD(T)": 0.55}, {"member": "e⁻ + AlH2(NMe3) → AlH2⁻ + NMe3", "ωB97M-V": 0.02, "PBE0-D3(BJ)": 0.2, "r²SCAN-D4": 0.3, "B2GP-PLYP-D3(BJ)": 0.26, "CCSD(T)": 0.13}, {"member": "e⁻ + AlH3(NMe3) → AlH3⁻ + NMe3", "ωB97M-V": 1.11, "PBE0-D3(BJ)": 0.88, "r²SCAN-D4": 0.84, "B2GP-PLYP-D3(BJ)": 1.11, "CCSD(T)": 1.05}], "agreement": {"margin": 0.05, "all methods": {"on_each_member's_sign": {"agree": 3, "disagree": 0, "too_close_to_tell": 1}, "on_each_pair's_order": {"agree": 5, "disagree": 1}}, "PBE0-D3(BJ) against ωB97M-V": {"on_each_member's_sign": {"agree": 3, "disagree": 0, "too_close_to_tell": 1}, "on_each_pair's_order": {"agree": 5, "disagree": 0, "too_close_to_tell": 1}, "mean_difference": -0.0675, "mean_absolute_difference_as_percent_of_the_mean_size": 31.7, "mean_absolute_difference_in_changes_between_members_as_percent_of_their_mean_size": 38.1}, "r²SCAN-D4 against ωB97M-V": {"on_each_member's_sign": {"agree": 3, "disagree": 0, "too_close_to_tell": 1}, "on_each_pair's_order": {"agree": 5, "disagree": 1}, "mean_difference": -0.095, "mean_absolute_difference_as_percent_of_the_mean_size": 47.2, "mean_absolute_difference_in_changes_between_members_as_percent_of_their_mean_size": 48.8}, "B2GP-PLYP-D3(BJ) against ωB97M-V": {"on_each_member's_sign": {"agree": 3, "disagree": 0, "too_close_to_tell": 1}, "on_each_pair's_order": {"agree": 6, "disagree": 0}, "mean_difference": 0.0825, "mean_absolute_difference_as_percent_of_the_mean_size": 17.6, "mean_absolute_difference_in_changes_between_members_as_percent_of_their_mean_size": 23.3}, "CCSD(T) against ωB97M-V": {"on_each_member's_sign": {"agree": 3, "disagree": 0, "too_close_to_tell": 1}, "on_each_pair's_order": {"agree": 6, "disagree": 0}, "mean_difference": -0.0075, "mean_absolute_difference_as_percent_of_the_mean_size": 12.6, "mean_absolute_difference_in_changes_between_members_as_percent_of_their_mean_size": 16.2}}}]}